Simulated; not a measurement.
{"formula": "PbTi2O6", "space_group": "C2/m", "property": "point defect", "of": {"defect": "Cl on O's site", "site": ["O", "4i", 0.3484, 0, 0.8946]}, "method": {"name": "r²SCAN supercell at one k-point, searched from several starting structures in PBEsol, relaxed in VASP, given its energies by single points in our DFT code, corrected for its size, and set against HSE06's band edges", "program": "VASP 6.6.1 for the supercells' structures, with our DFT code for their energies, our DFT code for the band edges and the permittivity, and pydefect 0.10.1 for the correction", "known_error": "Twenty donors' levels were 0.15 eV from measured ones on average, but the seven deeper than 0.1 eV were 0.4 off and the worst 1.4; formation energies were 0.5 eV off for Schottky and Frenkel pairs, nearly all in halides, and a like calculation of neutral oxygen vacancies was 0.8 eV off. All those tests but the oxygen vacancies' had VASP's energies for the supercells, and not our DFT code's. The cells weren't relaxed again in our DFT code, which would usually change the energies only slightly."}, "notes": ["Charges from +1 to −1 were calculated, in a supercell of 72 atoms whose images lie 9.8 Å apart. There, at one mean-value k-point, away from Γ, VASP relaxed twelve defect structures with PBEsol, and then, with r²SCAN, the best at each charge that the defect held. A relaxation stops, often at its first step in the second functional, once it is predicted to gain under 4 meV more in the first or 8 meV in the second, and that gain is counted. One that runs out of steps may have up to 50 meV left. The size correction (after Kumagai and Oba) uses a static permittivity of 19 to 50 by axis. Of three sites it is on the one that is lowest at a charge of +1, by 1.31 and 2.19 eV in PBEsol. Its other charges were started only there, and on another site its levels may differ.", "Only the nearest neighbours are listed, so longer bonds may be left out.", "The remaining notes are on the crystal's structure and ground state.", "The gap in r²SCAN is typically 20 to 30% too narrow, by our tests."], "caution": "Some of these results are doubtful; see the notes after them.", "values": {"host_band_gap_eV": 2.22, "stable_charges": [1, 0], "further_charges_may_be_stable": true, "transition_levels": [{"charges": "+1/0", "above_valence_band_eV": 2.21, "below_conduction_band_eV": 0.01, "kind": "shallow donor"}], "formation_energy_with_fermi_level_at_valence_band_top_eV": {"+1": -0.26, "0": 1.95}, "formation_energy_with_fermi_level_in_mid_gap_eV": 0.85, "growth_for_these_energies": {"chemical_potentials_from_elements_at_0_K_eV": {"Cl": -1.2, "O": -0.06}, "in_equilibrium_with": ["the phases into which the crystal would decompose, in its place", "Cl₂ gas at 1000 K and 1 bar", "solid PbO₂ from the Materials Project", "solid TiO₂ from the Materials Project", "solid PbTi₃O₇ from the Materials Project"]}}, "structure": {"cell": {"a": 9.827, "b": 3.657, "c": 6.711, "beta": 115.84}, "sites": [["Pb", "2a", 0, 0, 0], ["Ti", "4i", 0.177, 0, 0.6155], ["O", "4i", 0.0156, 0, 0.6932], ["O", "4i", 0.2899, 0, 0.4145], ["O", "4i", 0.3484, 0, 0.8946]], "relaxed_in": "r²SCAN", "starting_structure": "a calculated one, made by putting other elements into a structure from the Materials Project or the Crystallography Open Database and relaxing it with the learned potential PET-OMat"}, "ground_state": {"method": "r²SCAN", "program": "our DFT code", "energy_above_hull_meV_per_atom": 17, "magnetic_order": "none"}, "notes_on_the_results": {"notes": ["Aligned by the mean electrostatic potential, HSE06's valence-band top lies 0.57 eV below r²SCAN's, and its conduction-band bottom 0.27 eV above r²SCAN's, whose gap is 1.38 eV with the supercell's settings. These values leave out spin–orbit coupling, which widens the ground state's gap by 0.02 eV. Unless it is said below, a deep level stays put while those edges move, so its depth changes by that edge's shift.", "The formation energies and levels are from single points in our DFT code with r²SCAN, at the same k-point, on the structures that VASP relaxed: the perfect cell's and the defect's at a charge of +1. The elements' energies are our DFT code's too, as the chemical potentials are. The structures, the spins, the orbitals that decide which states count and the band masses are VASP's. So are r²SCAN's own gap and band edges above.", "The level (+1/0) is shallow: no deeper state of its electron was found by a search that began in PBEsol, and a hydrogen-like model with a calculated band mass of 0.67 free-electron masses binds it by under 0.01 eV.", "At a charge of +1, it has 1 Ti at 2.42 Å, 2 Pb at 2.70 Å and 5 O at 2.87 to 2.95 Å, where O had 1 Ti at 1.90 Å, 2 Pb at 2.27 Å and 5 O at 2.65 to 3.09 Å, and lies 0.5 Å off the site.", "By these energies the crystal can't form from O₂ at 1000 K and 1 bar (−1.10 eV for O), so, of the growths that its competing phases allow, the one that needs the least of that gas is taken, whether or not it is the best. These energies put the crystal 17 meV per atom above its competing phases of other formulas, which is within the functional's error, so it is taken as level with them, which narrows the chemical potentials' range or fixes them.", "At a charge of −1 the extra electrons spread widely from each of the search's usual starting structures that settled in PBEsol, whose conduction band lies too low. So four distorted starting structures were relaxed again at a k-point where that band lies 0.61 eV higher. None gave a settled structure with those electrons localised in the gap. A DX centre isn't ruled out.", "With the Fermi level less than 0.26 eV above the valence-band top its energy is below zero, so it would form until it had pushed the Fermi level back. The supercell's shape and volume were held, and the strain around this Cl reaches its images, so the formation energies may be too high or too low."]}, "run_times": {"this_property": ["Our DFT code, r²SCAN single point, 3 runs: from 9 s (9 atoms, 100 k-points) to 16 s (72 atoms, 1 k-point) on 4 vCPUs (Intel Xeon), summing to 41 s.", "Our DFT code, HSE06 single point with band energies (9 atoms, 144 k-points, bands at 1 k-point): 53 s on 16 vCPUs (AMD EPYC).", "Our DFT code, r²SCAN single point with band energies (9 atoms, 225 k-points, bands at 4 k-points): 12 s on 4 vCPUs (AMD EPYC).", "Our DFT code, r²SCAN DFPT Γ-point phonons, permittivity and Born charges with their ground state (9 atoms, 144 k-points, further k-points of its own for the field's response): 31 s on 16 vCPUs (AMD EPYC).", "pydefect, finite-size charge corrections, 11 runs: 2 s each on 4 vCPUs (Intel Xeon), summing to 22 s.", "Its runs, timed or not, include those on the perfect crystal, and any on an element, but not those behind its hull of competing phases."]}}